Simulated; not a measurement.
{"material": "amorphous Tm₀.₉Ga₀.₁O₁.₅ on GaN", "family": "amorphous insulators on GaN and silicon carbide", "design": {"channel": "GaN", "host": "Tm", "guest": "Ga", "share": 0.1, "nitrogen": 0}, "what": "one periodic stack of partly crystallised Tm₀.₉Ga₀.₁O₁.₅ and GaN(0001), with two interfaces", "formula": "Ga124Tm38H18N120O72", "method": "Quenched from the melt with the learned potential PET-MAD, and partly relaxed in r²SCAN (our DFT code) with the channel's inner planes held. The barriers use this stack's line-up, HSE06 edges for the channel, and dielectric-dependent PBE0 edges for the vibrating glass. The channel is two mirrored halves, whose backs are capped with hydrogen and face each other across a gap.", "check_against_measurements": {"summary": "Barriers for holes were compared with 18 photoemission values from three groups, mostly of simple oxides on GaN. A change of insulator within one group's values was 0.63 eV off, against 1.03 eV for predicting no change, but among the metal oxides alone it was hardly better than predicting no change. Barriers for electrons failed the same check (1.6 eV off, no better than no change), and oxynitrides, the interface's own dipole and the other properties are unchecked.", "properties": {"barrier for holes": {"bar": "missed, with an error in a change of 0.63 eV, where 0.5 was allowed and predicting no change gives 1.03", "least_change_taken_as_resolved": "0.65 eV"}}, "failed": {"barrier for electrons": "an error in a change of 1.63 eV, against a bar of 0.50 and 1.60 for predicting no change"}}, "known_limit": "Against 12 measured cases on GaN and SiC, ten of this method's conduction edges were within about 0.8 eV, as often high as low. MgO's was about 3 eV too low, and that of an oxide of Al and Ti 1.5 eV too high. So a change in the barrier for electrons between insulators was no better than predicting none. Where our DFT code holds a lanthanide's 4f shell in the core, it uses pslibrary's PAW files with an added f projector. That projector was set by agreement with VASP, so a repeat in VASP isn't wholly independent.", "caveats": ["The learned potential treated Tm as Lu. DFT has Tm with its 4f shell in the core, so the edges leave out any 4f levels.", "By our own rule, a cell is partly crystallised if its cations' strongest Bragg peak is over half a perfect crystal's. Glassy ones have 0.15 to 0.4 of it, and some lie between.", "The hybrid's gaps of these glasses can miss those of real films by about 2 eV either way. Silica's is 9.9 eV against a measured 8.9 (Afanas'ev and Stesmans, 2000), and MgO's barriers on GaN are 2.3 eV for holes and 0.1 for electrons, against a measured 1.2 and 2.8 (Supardan and colleagues, 2019)."], "quench_ps": 13.8, "partly_crystallised": true, "strongest_bragg_peak_of_the_cations": 0.503, "barriers_ev": {"electrons": 1.583, "holes": 0.924}, "r2scan_gap_at_one_k_point_ev": 2.324, "largest_force_left_ev_angstrom": 0.068, "structure_from_learned_potential": {"lattice_angstrom": [[9.567, 5.524, 0.0], [-9.567, 5.524, 0.0], [0.0, 0.0, 45.003]], "sites_fractional": [["Ga", 0.0012, 0.4968, 0.6219], ["Ga", 0.1663, 0.8281, 0.6242], ["Ga", 0.9993, 0.9941, 0.6222], ["Ga", 0.1677, 0.3298, 0.6204], ["Ga", 0.3353, 0.6702, 0.6202], ["Ga", 0.3349, 0.1618, 0.6236], ["Ga", 0.5009, 0.4949, 0.6231], ["Ga", 0.6678, 0.8316, 0.6236], ["Ga", 0.4995, 0.9947, 0.6237], ["Ga", 0.6653, 0.3297, 0.6232], ["Ga", 0.8318, 0.6632, 0.6237], ["Ga", 0.8364, 0.1608, 0.6232], ["N", 0.1644, 0.6644, 0.6078], ["N", 0.3338, 0.9953, 0.6096], ["N", 0.1677, 0.1608, 0.609], ["N", 0.3362, 0.5001, 0.6088], ["N", 0.5054, 0.8345, 0.6083], ["N", 0.4989, 0.3271, 0.6086], ["N", 0.667, 0.6653, 0.6095], ["N", 0.834, 0.9951, 0.6087], ["N", 0.6681, 0.163, 0.6102], ["N", 0.8319, 0.4967, 0.6095], ["N", 0.9991, 0.8281, 0.6093], ["N", 0.9987, 0.3283, 0.6084], ["Ga", 0.166, 0.6669, 0.565], ["Ga", 0.3333, 0.9992, 0.5661], ["Ga", 0.1671, 0.1654, 0.5654], ["Ga", 0.3344, 0.5004, 0.5653], ["Ga", 0.5015, 0.8343, 0.5652], ["Ga", 0.4998, 0.3323, 0.5655], ["Ga", 0.667, 0.6669, 0.5659], ["Ga", 0.8332, 0.9992, 0.5654], ["Ga", 0.6668, 0.1661, 0.5662], ["Ga", 0.8329, 0.4998, 0.5658], ["Ga", 1.0, 0.8323, 0.5659], ["Ga", 0.9993, 0.3326, 0.5652], ["N", 0.0, 0.5, 0.5515], ["N", 0.1667, 0.8333, 0.5515], ["N", 0.0, 0.0, 0.5515], ["N", 0.1667, 0.3333, 0.5515], ["N", 0.3333, 0.6667, 0.5515], ["N", 0.3333, 0.1667, 0.5515], ["N", 0.5, 0.5, 0.5515], ["N", 0.6667, 0.8333, 0.5515], ["N", 0.5, 0.0, 0.5515], ["N", 0.6667, 0.3333, 0.5515], ["N", 0.8333, 0.6667, 0.5515], ["N", 0.8333, 0.1667, 0.5515], ["Ga", 0.0, 0.5, 0.508], ["Ga", 0.1667, 0.8333, 0.508], ["Ga", 0.0, 0.0, 0.508], ["Ga", 0.1667, 0.3333, 0.508], ["Ga", 0.3333, 0.6667, 0.508], ["Ga", 0.3333, 0.1667, 0.508], ["Ga", 0.5, 0.5, 0.508], ["Ga", 0.6667, 0.8333, 0.508], ["Ga", 0.5, 0.0, 0.508], ["Ga", 0.6667, 0.3333, 0.508], ["Ga", 0.8333, 0.6667, 0.508], ["Ga", 0.8333, 0.1667, 0.508], ["N", 0.1667, 0.6667, 0.4938], ["N", 0.3333, 1.0, 0.4938], ["N", 0.1667, 0.1667, 0.4938], ["N", 0.3333, 0.5, 0.4938], ["N", 0.5, 0.8333, 0.4938], ["N", 0.5, 0.3333, 0.4938], ["N", 0.6667, 0.6667, 0.4938], ["N", 0.8333, 1.0, 0.4938], ["N", 0.6667, 0.1667, 0.4938], ["N", 0.8333, 0.5, 0.4938], ["N", 0.0, 0.8333, 0.4938], ["N", 1.0, 0.3333, 0.4938], ["Ga", 0.1667, 0.6667, 0.4503], ["Ga", 0.3333, 1.0, 0.4503], ["Ga", 0.1667, 0.1667, 0.4503], ["Ga", 0.3333, 0.5, 0.4503], ["Ga", 0.5, 0.8333, 0.4503], ["Ga", 0.5, 0.3333, 0.4503], ["Ga", 0.6667, 0.6667, 0.4503], ["Ga", 0.8333, 1.0, 0.4503], ["Ga", 0.6667, 0.1667, 0.4503], ["Ga", 0.8333, 0.5, 0.4503], ["Ga", 0.0, 0.8333, 0.4503], ["Ga", 1.0, 0.3333, 0.4503], ["N", 0.0, 0.5, 0.4361], ["N", 0.1667, 0.8333, 0.4361], ["N", 0.0, 0.0, 0.4361], ["N", 0.1667, 0.3333, 0.4361], ["N", 0.3333, 0.6667, 0.4361], ["N", 0.3333, 0.1667, 0.4361], ["N", 0.5, 0.5, 0.4361], ["N", 0.6667, 0.8333, 0.4361], ["N", 0.5, 0.0, 0.4361], ["N", 0.6667, 0.3333, 0.4361], ["N", 0.8333, 0.6667, 0.4361], ["N", 0.8333, 0.1667, 0.4361], ["Ga", 0.0, 0.5, 0.3926], ["Ga", 0.1667, 0.8333, 0.3926], ["Ga", 0.0, 0.0, 0.3926], ["Ga", 0.1667, 0.3333, 0.3926], ["Ga", 0.3333, 0.6667, 0.3926], ["Ga", 0.3333, 0.1667, 0.3926], ["Ga", 0.5, 0.5, 0.3926], ["Ga", 0.6667, 0.8333, 0.3926], ["Ga", 0.5, 0.0, 0.3926], ["Ga", 0.6667, 0.3333, 0.3926], ["Ga", 0.8333, 0.6667, 0.3926], ["Ga", 0.8333, 0.1667, 0.3926], ["N", 0.1667, 0.6667, 0.3784], ["N", 0.3333, 1.0, 0.3784], ["N", 0.1667, 0.1667, 0.3784], ["N", 0.3333, 0.5, 0.3784], ["N", 0.5, 0.8333, 0.3784], ["N", 0.5, 0.3333, 0.3784], ["N", 0.6667, 0.6667, 0.3784], ["N", 0.8333, 1.0, 0.3784], ["N", 0.6667, 0.1667, 0.3784], ["N", 0.8333, 0.5, 0.3784], ["N", 0.0, 0.8333, 0.3784], ["N", 1.0, 0.3333, 0.3784], ["H", 0.3333, 1.0, 0.3557], ["H", 0.1667, 0.1667, 0.3557], ["H", 0.3333, 0.5, 0.3557], ["H", 0.5, 0.8333, 0.3557], ["H", 0.6667, 0.6667, 0.3557], ["H", 0.6667, 0.1667, 0.3557], ["H", 0.8333, 0.5, 0.3557], ["H", 0.0, 0.8333, 0.3557], ["H", 1.0, 0.3333, 0.3557], ["Ga", 0.9914, 0.4973, 0.9995], ["Ga", 0.1675, 0.8281, 0.9986], ["Ga", 0.0009, 0.0034, 0.998], ["Ga", 0.1629, 0.3387, 0.0007], ["Ga", 0.339, 0.6691, 0.0], ["Ga", 0.3236, 0.1715, 0.9992], ["Ga", 0.4996, 0.5013, 0.0076], ["Ga", 0.6672, 0.8382, 0.9972], ["Ga", 0.4943, 0.9962, 1.0], ["Ga", 0.6633, 0.3336, 0.9992], ["Ga", 0.8335, 0.6666, 0.9973], ["Ga", 0.8303, 0.1666, 0.0085], ["N", 0.1656, 0.6605, 0.014], ["N", 0.3292, 0.0036, 0.0131], ["N", 0.1605, 0.1703, 0.0145], ["N", 0.3335, 0.5011, 0.0156], ["N", 0.5031, 0.8361, 0.0147], ["N", 0.4966, 0.3321, 0.0146], ["N", 0.6678, 0.6711, 0.0126], ["N", 0.8335, 1.0, 0.0142], ["N", 0.6619, 0.1662, 0.0142], ["N", 0.8269, 0.4996, 0.0143], ["N", 0.9997, 0.8344, 0.0125], ["N", 0.9949, 0.3345, 0.0157], ["Ga", 0.1666, 0.6661, 0.0573], ["Ga", 0.332, 0.0, 0.057], ["Ga", 0.1657, 0.1666, 0.0576], ["Ga", 0.3322, 0.5005, 0.0589], ["Ga", 0.5007, 0.8337, 0.0576], ["Ga", 0.4994, 0.3314, 0.0585], ["Ga", 0.6694, 0.6694, 0.0576], ["Ga", 0.8339, 0.998, 0.0582], ["Ga", 0.6641, 0.1664, 0.0585], ["Ga", 0.8328, 0.5005, 0.0573], ["Ga", 0.0006, 0.8334, 0.0565], ["Ga", 0.0011, 0.3355, 0.059], ["N", 0.0, 0.5, 0.0719], ["N", 0.1667, 0.8333, 0.0719], ["N", 0.0, 0.0, 0.0719], ["N", 0.1667, 0.3333, 0.0719], ["N", 0.3333, 0.6667, 0.0719], ["N", 0.3333, 0.1667, 0.0719], ["N", 0.5, 0.5, 0.0719], ["N", 0.6667, 0.8333, 0.0719], ["N", 0.5, 0.0, 0.0719], ["N", 0.6667, 0.3333, 0.0719], ["N", 0.8333, 0.6667, 0.0719], ["N", 0.8333, 0.1667, 0.0719], ["Ga", 0.0, 0.5, 0.1154], ["Ga", 0.1667, 0.8333, 0.1154], ["Ga", 0.0, 0.0, 0.1154], ["Ga", 0.1667, 0.3333, 0.1154], ["Ga", 0.3333, 0.6667, 0.1154], ["Ga", 0.3333, 0.1667, 0.1154], ["Ga", 0.5, 0.5, 0.1154], ["Ga", 0.6667, 0.8333, 0.1154], ["Ga", 0.5, 0.0, 0.1154], ["Ga", 0.6667, 0.3333, 0.1154], ["Ga", 0.8333, 0.6667, 0.1154], ["Ga", 0.8333, 0.1667, 0.1154], ["N", 0.1667, 0.6667, 0.1296], ["N", 0.3333, 1.0, 0.1296], ["N", 0.1667, 0.1667, 0.1296], ["N", 0.3333, 0.5, 0.1296], ["N", 0.5, 0.8333, 0.1296], ["N", 0.5, 0.3333, 0.1296], ["N", 0.6667, 0.6667, 0.1296], ["N", 0.8333, 1.0, 0.1296], ["N", 0.6667, 0.1667, 0.1296], ["N", 0.8333, 0.5, 0.1296], ["N", 0.0, 0.8333, 0.1296], ["N", 1.0, 0.3333, 0.1296], ["Ga", 0.1667, 0.6667, 0.1731], ["Ga", 0.3333, 1.0, 0.1731], ["Ga", 0.1667, 0.1667, 0.1731], ["Ga", 0.3333, 0.5, 0.1731], ["Ga", 0.5, 0.8333, 0.1731], ["Ga", 0.5, 0.3333, 0.1731], ["Ga", 0.6667, 0.6667, 0.1731], ["Ga", 0.8333, 1.0, 0.1731], ["Ga", 0.6667, 0.1667, 0.1731], ["Ga", 0.8333, 0.5, 0.1731], ["Ga", 0.0, 0.8333, 0.1731], ["Ga", 1.0, 0.3333, 0.1731], ["N", 0.0, 0.5, 0.1874], ["N", 0.1667, 0.8333, 0.1874], ["N", 0.0, 0.0, 0.1874], ["N", 0.1667, 0.3333, 0.1874], ["N", 0.3333, 0.6667, 0.1874], ["N", 0.3333, 0.1667, 0.1874], ["N", 0.5, 0.5, 0.1874], ["N", 0.6667, 0.8333, 0.1874], ["N", 0.5, 0.0, 0.1874], ["N", 0.6667, 0.3333, 0.1874], ["N", 0.8333, 0.6667, 0.1874], ["N", 0.8333, 0.1667, 0.1874], ["Ga", 0.0, 0.5, 0.2308], ["Ga", 0.1667, 0.8333, 0.2308], ["Ga", 0.0, 0.0, 0.2308], ["Ga", 0.1667, 0.3333, 0.2308], ["Ga", 0.3333, 0.6667, 0.2308], ["Ga", 0.3333, 0.1667, 0.2308], ["Ga", 0.5, 0.5, 0.2308], ["Ga", 0.6667, 0.8333, 0.2308], ["Ga", 0.5, 0.0, 0.2308], ["Ga", 0.6667, 0.3333, 0.2308], ["Ga", 0.8333, 0.6667, 0.2308], ["Ga", 0.8333, 0.1667, 0.2308], ["N", 0.1667, 0.6667, 0.2451], ["N", 0.3333, 1.0, 0.2451], ["N", 0.1667, 0.1667, 0.2451], ["N", 0.3333, 0.5, 0.2451], ["N", 0.5, 0.8333, 0.2451], ["N", 0.5, 0.3333, 0.2451], ["N", 0.6667, 0.6667, 0.2451], ["N", 0.8333, 1.0, 0.2451], ["N", 0.6667, 0.1667, 0.2451], ["N", 0.8333, 0.5, 0.2451], ["N", 0.0, 0.8333, 0.2451], ["N", 1.0, 0.3333, 0.2451], ["H", 0.3333, 1.0, 0.2677], ["H", 0.1667, 0.1667, 0.2677], ["H", 0.3333, 0.5, 0.2677], ["H", 0.5, 0.8333, 0.2677], ["H", 0.6667, 0.6667, 0.2677], ["H", 0.6667, 0.1667, 0.2677], ["H", 0.8333, 0.5, 0.2677], ["H", 0.0, 0.8333, 0.2677], ["H", 1.0, 0.3333, 0.2677], ["O", 0.3301, 0.7006, 0.6597], ["Tm", 0.6752, 0.1634, 0.876], ["Tm", 0.7671, 0.8327, 0.7571], ["O", 0.1405, 0.8957, 0.8431], ["Tm", 0.8533, 0.0123, 0.9255], ["O", 0.1442, 0.4905, 0.7261], ["O", 0.0344, 0.1741, 0.8986], ["Tm", 0.373, 0.5824, 0.883], ["O", 0.5305, 0.4822, 0.6622], ["O", 0.6841, 0.043, 0.9106], ["Tm", 0.1919, 0.7896, 0.8779], ["O", 0.8213, 0.1879, 0.7779], ["O", 0.1649, 0.7942, 0.9589], ["O", 0.5088, 0.1582, 0.7153], ["Tm", 0.3504, 0.4966, 0.7457], ["O", 0.3484, 0.8031, 0.8356], ["O", 0.0717, 0.5718, 0.8523], ["O", 0.812, 0.327, 0.7226], ["O", 0.485, 0.9923, 0.9595], ["Ga", 0.6202, 0.5754, 0.8088], ["Tm", 0.1619, 0.1205, 0.7563], ["O", 0.3351, 0.1594, 0.6655], ["O", 0.1948, 0.9624, 0.9031], ["O", 0.6896, 0.8715, 0.9573], ["Tm", 0.9752, 0.8164, 0.8107], ["O", 0.9849, 0.4842, 0.7789], ["Tm", 0.0395, 0.3503, 0.8725], ["O", 0.159, 0.3822, 0.9624], ["O", 0.6392, 0.3197, 0.9586], ["Tm", 0.8506, 0.4906, 0.688], ["O", 0.6503, 0.3322, 0.7783], ["Tm", 0.6296, 0.1589, 0.754], ["O", 0.9636, 0.9734, 0.7785], ["O", 0.497, 0.1274, 0.8394], ["Tm", 0.641, 0.649, 0.693], ["O", 0.9642, 0.4799, 0.9593], ["Tm", 0.3011, 0.3329, 0.8136], ["O", 0.5315, 0.209, 0.8982], ["O", 0.3344, 0.8187, 0.7224], ["Tm", 0.1691, 0.5983, 0.9392], ["O", 0.4074, 0.5761, 0.6989], ["O", 0.5348, 0.4, 0.8293], ["O", 0.0044, 0.0119, 0.9572], ["Tm", 0.3286, 0.9809, 0.6943], ["O", 0.0024, 0.658, 0.9043], ["Ga", 0.8479, 0.997, 0.6874], ["O", 0.3097, 0.648, 0.7731], ["Tm", 0.1511, 0.6754, 0.7488], ["O", 0.771, 0.664, 0.779], ["Tm", 0.8679, 0.5228, 0.8641], ["Tm", 0.4561, 0.1452, 0.9397], ["Tm", 0.2142, 0.2939, 0.9292], ["O", 0.9103, 0.9304, 0.8408], ["O", 0.7196, 0.0458, 0.8447], ["O", 0.8302, 0.8458, 0.7117], ["Tm", 0.0921, 0.0316, 0.8719], ["O", 0.6719, 0.3233, 0.665], ["O", 0.4631, 0.4943, 0.7839], ["Ga", 0.8945, 0.3359, 0.8056], ["O", 0.6587, 0.8779, 0.7923], ["O", 0.3675, 0.6776, 0.9601], ["Tm", 0.8005, 0.5116, 0.7557], ["O", 0.402, 0.4283, 0.9049], ["O", 0.1628, 0.9975, 0.7171], ["O", 0.3177, 0.2024, 0.9587], ["O", 0.7013, 0.5213, 0.8903], ["O", 0.5666, 0.7264, 0.7356], ["Tm", 0.7419, 0.726, 0.8728], ["Tm", 0.3203, 0.9799, 0.8121], ["O", 0.1641, 0.3098, 0.7708], ["Tm", 0.4749, 0.3348, 0.8754], ["O", 0.1617, 0.8424, 0.6648], ["O", 0.6421, 0.9988, 0.723], ["O", 0.9702, 0.6492, 0.7232], ["Tm", 0.4936, 0.326, 0.695], ["O", 0.3232, 0.7419, 0.9034], ["Tm", 0.8051, 0.4796, 0.9318], ["O", 0.8303, 0.1317, 0.6646], ["Ga", 0.595, 0.2801, 0.8167], ["O", 0.0094, 0.4935, 0.6628], ["Tm", 0.9862, 0.2991, 0.7442], ["O", 0.6708, 0.8357, 0.6661], ["O", 0.1398, 0.7849, 0.7876], ["Tm", 0.6777, 0.1541, 0.6885], ["O", 0.8984, 0.877, 0.9015], ["Tm", 0.5593, 0.8446, 0.8391], ["O", 0.7747, 0.3441, 0.8328], ["O", 0.2657, 0.2227, 0.856], ["Tm", 0.2024, 0.6091, 0.8158], ["Tm", 0.9988, 0.822, 0.6931], ["O", 0.4993, 0.9892, 0.6656], ["O", 0.8191, 0.6451, 0.8351], ["Tm", 0.201, 0.5115, 0.6812], ["Tm", 0.5169, 0.8526, 0.9309], ["O", 0.4708, 0.0039, 0.7789], ["O", 0.8575, 0.3516, 0.8911], ["O", 0.2821, 0.1389, 0.7929], ["O", 0.9846, 0.1393, 0.716], ["Tm", 0.489, 0.838, 0.7619], ["O", 0.6754, 0.4977, 0.7174], ["O", 0.1716, 0.3301, 0.6609], ["O", 0.9978, 0.2745, 0.8265], ["O", 0.8356, 0.6589, 0.9566], ["Tm", 0.1628, 0.1734, 0.6878], ["Tm", 0.024, 0.8353, 0.9346], ["O", 0.8324, 0.6588, 0.6656], ["O", 0.9916, 0.9901, 0.6642], ["O", 0.5766, 0.7714, 0.8872], ["O", 0.2699, 0.489, 0.8413], ["Tm", 0.485, 0.8034, 0.693], ["Tm", 0.8632, 0.0562, 0.8127], ["O", 0.1795, 0.4621, 0.906], ["O", 0.3137, 0.2958, 0.7217], ["O", 0.5816, 0.6663, 0.8378]]}, "structure_after_r2scan": {"lattice_angstrom": [[9.567, 5.524, 0.0], [-9.567, 5.524, 0.0], [0.0, 0.0, 45.003]], "sites_fractional": [["Ga", 0.0009, 0.4985, 0.6217], ["Ga", 0.1665, 0.8299, 0.6244], ["Ga", 0.9994, 0.9959, 0.6222], ["Ga", 0.168, 0.3323, 0.6205], ["Ga", 0.3358, 0.6728, 0.6203], ["Ga", 0.3351, 0.1638, 0.6239], ["Ga", 0.5015, 0.4968, 0.6233], ["Ga", 0.6683, 0.8337, 0.6237], ["Ga", 0.4998, 0.9966, 0.6239], ["Ga", 0.6654, 0.3316, 0.6235], ["Ga", 0.8319, 0.665, 0.624], ["Ga", 0.8367, 0.1625, 0.6231], ["N", 0.1647, 0.6662, 0.6077], ["N", 0.3342, 0.9973, 0.6097], ["N", 0.1679, 0.163, 0.6091], ["N", 0.3368, 0.5023, 0.6088], ["N", 0.5061, 0.8368, 0.6082], ["N", 0.4993, 0.3289, 0.6087], ["N", 0.6674, 0.6672, 0.6094], ["N", 0.8343, 0.9968, 0.6086], ["N", 0.6685, 0.1649, 0.6102], ["N", 0.8318, 0.4985, 0.6094], ["N", 0.9994, 0.8298, 0.6093], ["N", 0.9989, 0.3301, 0.6083], ["Ga", 0.166, 0.6672, 0.5652], ["Ga", 0.3334, 0.9995, 0.5663], ["Ga", 0.1671, 0.1656, 0.5656], ["Ga", 0.3346, 0.5007, 0.5655], ["Ga", 0.5017, 0.8347, 0.5654], ["Ga", 0.4998, 0.3325, 0.5658], ["Ga", 0.6671, 0.6672, 0.5661], ["Ga", 0.8332, 0.9994, 0.5655], ["Ga", 0.6667, 0.1664, 0.5664], ["Ga", 0.8328, 0.5001, 0.566], ["Ga", 0.9999, 0.8324, 0.5661], ["Ga", 0.9993, 0.3328, 0.5653], ["N", 0.0, 0.5, 0.5515], ["N", 0.1667, 0.8333, 0.5515], ["N", 0.0, 0.0, 0.5515], ["N", 0.1667, 0.3333, 0.5515], ["N", 0.3333, 0.6667, 0.5515], ["N", 0.3333, 0.1667, 0.5515], ["N", 0.5, 0.5, 0.5515], ["N", 0.6667, 0.8333, 0.5515], ["N", 0.5, 0.0, 0.5515], ["N", 0.6667, 0.3333, 0.5515], ["N", 0.8333, 0.6667, 0.5515], ["N", 0.8333, 0.1667, 0.5515], ["Ga", 0.0, 0.5, 0.508], ["Ga", 0.1667, 0.8333, 0.508], ["Ga", 0.0, 0.0, 0.508], ["Ga", 0.1667, 0.3333, 0.508], ["Ga", 0.3333, 0.6667, 0.508], ["Ga", 0.3333, 0.1667, 0.508], ["Ga", 0.5, 0.5, 0.508], ["Ga", 0.6667, 0.8333, 0.508], ["Ga", 0.5, 0.0, 0.508], ["Ga", 0.6667, 0.3333, 0.508], ["Ga", 0.8333, 0.6667, 0.508], ["Ga", 0.8333, 0.1667, 0.508], ["N", 0.1667, 0.6667, 0.4938], ["N", 0.3333, 1.0, 0.4938], ["N", 0.1667, 0.1667, 0.4938], ["N", 0.3333, 0.5, 0.4938], ["N", 0.5, 0.8333, 0.4938], ["N", 0.5, 0.3333, 0.4938], ["N", 0.6667, 0.6667, 0.4938], ["N", 0.8333, 1.0, 0.4938], ["N", 0.6667, 0.1667, 0.4938], ["N", 0.8333, 0.5, 0.4938], ["N", 0.0, 0.8333, 0.4938], ["N", 1.0, 0.3333, 0.4938], ["Ga", 0.1667, 0.6667, 0.4503], ["Ga", 0.3333, 1.0, 0.4503], ["Ga", 0.1667, 0.1667, 0.4503], ["Ga", 0.3333, 0.5, 0.4503], ["Ga", 0.5, 0.8333, 0.4503], ["Ga", 0.5, 0.3333, 0.4503], ["Ga", 0.6667, 0.6667, 0.4503], ["Ga", 0.8333, 1.0, 0.4503], ["Ga", 0.6667, 0.1667, 0.4503], ["Ga", 0.8333, 0.5, 0.4503], ["Ga", 0.0, 0.8333, 0.4503], ["Ga", 1.0, 0.3333, 0.4503], ["N", 0.0, 0.5, 0.4361], ["N", 0.1667, 0.8333, 0.4361], ["N", 0.0, 0.0, 0.4361], ["N", 0.1667, 0.3333, 0.4361], ["N", 0.3333, 0.6667, 0.4361], ["N", 0.3333, 0.1667, 0.4361], ["N", 0.5, 0.5, 0.4361], ["N", 0.6667, 0.8333, 0.4361], ["N", 0.5, 0.0, 0.4361], ["N", 0.6667, 0.3333, 0.4361], ["N", 0.8333, 0.6667, 0.4361], ["N", 0.8333, 0.1667, 0.4361], ["Ga", 0.0, 0.5, 0.3926], ["Ga", 0.1667, 0.8333, 0.3926], ["Ga", 0.0, 0.0, 0.3926], ["Ga", 0.1667, 0.3333, 0.3926], ["Ga", 0.3333, 0.6667, 0.3926], ["Ga", 0.3333, 0.1667, 0.3926], ["Ga", 0.5, 0.5, 0.3926], ["Ga", 0.6667, 0.8333, 0.3926], ["Ga", 0.5, 0.0, 0.3926], ["Ga", 0.6667, 0.3333, 0.3926], ["Ga", 0.8333, 0.6667, 0.3926], ["Ga", 0.8333, 0.1667, 0.3926], ["N", 0.1667, 0.6667, 0.3784], ["N", 0.3333, 1.0, 0.3784], ["N", 0.1667, 0.1667, 0.3784], ["N", 0.3333, 0.5, 0.3784], ["N", 0.5, 0.8333, 0.3784], ["N", 0.5, 0.3333, 0.3784], ["N", 0.6667, 0.6667, 0.3784], ["N", 0.8333, 1.0, 0.3784], ["N", 0.6667, 0.1667, 0.3784], ["N", 0.8333, 0.5, 0.3784], ["N", 0.0, 0.8333, 0.3784], ["N", 1.0, 0.3333, 0.3784], ["H", 0.3333, 1.0, 0.3557], ["H", 0.1667, 0.1667, 0.3557], ["H", 0.3333, 0.5, 0.3557], ["H", 0.5, 0.8333, 0.3557], ["H", 0.6667, 0.6667, 0.3557], ["H", 0.6667, 0.1667, 0.3557], ["H", 0.8333, 0.5, 0.3557], ["H", 0.0, 0.8333, 0.3557], ["H", 1.0, 0.3333, 0.3557], ["Ga", 0.9922, 0.4976, 0.9999], ["Ga", 0.1702, 0.8322, 0.9992], ["Ga", 0.0027, 0.0029, 0.9986], ["Ga", 0.1641, 0.339, 0.0008], ["Ga", 0.3403, 0.6699, 0.0], ["Ga", 0.3279, 0.1742, 0.9987], ["Ga", 0.5007, 0.5018, 0.0071], ["Ga", 0.669, 0.8386, 0.9977], ["Ga", 0.4974, 0.9988, 0.9991], ["Ga", 0.6628, 0.3326, 0.999], ["Ga", 0.8335, 0.6647, 0.998], ["Ga", 0.8315, 0.1672, 0.0081], ["N", 0.167, 0.6631, 0.0138], ["N", 0.3329, 0.0064, 0.0133], ["N", 0.1631, 0.171, 0.0145], ["N", 0.3348, 0.5021, 0.0156], ["N", 0.5044, 0.8374, 0.0147], ["N", 0.4971, 0.3334, 0.015], ["N", 0.6688, 0.6711, 0.0131], ["N", 0.8355, 0.0011, 0.0145], ["N", 0.6635, 0.166, 0.0145], ["N", 0.828, 0.4991, 0.0149], ["N", 0.0006, 0.8337, 0.0131], ["N", 0.9965, 0.3351, 0.0158], ["Ga", 0.1667, 0.6664, 0.057], ["Ga", 0.3328, 0.0007, 0.0567], ["Ga", 0.1662, 0.1668, 0.0573], ["Ga", 0.3325, 0.5007, 0.0586], ["Ga", 0.5008, 0.8342, 0.0573], ["Ga", 0.4993, 0.3316, 0.0582], ["Ga", 0.6692, 0.6692, 0.0575], ["Ga", 0.834, 0.9984, 0.0581], ["Ga", 0.6641, 0.1664, 0.0582], ["Ga", 0.8327, 0.5002, 0.0574], ["Ga", 0.0005, 0.8332, 0.0566], ["Ga", 0.0011, 0.3354, 0.0588], ["N", 0.0, 0.5, 0.0719], ["N", 0.1667, 0.8333, 0.0719], ["N", 0.0, 0.0, 0.0719], ["N", 0.1667, 0.3333, 0.0719], ["N", 0.3333, 0.6667, 0.0719], ["N", 0.3333, 0.1667, 0.0719], ["N", 0.5, 0.5, 0.0719], ["N", 0.6667, 0.8333, 0.0719], ["N", 0.5, 0.0, 0.0719], ["N", 0.6667, 0.3333, 0.0719], ["N", 0.8333, 0.6667, 0.0719], ["N", 0.8333, 0.1667, 0.0719], ["Ga", 0.0, 0.5, 0.1154], ["Ga", 0.1667, 0.8333, 0.1154], ["Ga", 0.0, 0.0, 0.1154], ["Ga", 0.1667, 0.3333, 0.1154], ["Ga", 0.3333, 0.6667, 0.1154], ["Ga", 0.3333, 0.1667, 0.1154], ["Ga", 0.5, 0.5, 0.1154], ["Ga", 0.6667, 0.8333, 0.1154], ["Ga", 0.5, 0.0, 0.1154], ["Ga", 0.6667, 0.3333, 0.1154], ["Ga", 0.8333, 0.6667, 0.1154], ["Ga", 0.8333, 0.1667, 0.1154], ["N", 0.1667, 0.6667, 0.1296], ["N", 0.3333, 1.0, 0.1296], ["N", 0.1667, 0.1667, 0.1296], ["N", 0.3333, 0.5, 0.1296], ["N", 0.5, 0.8333, 0.1296], ["N", 0.5, 0.3333, 0.1296], ["N", 0.6667, 0.6667, 0.1296], ["N", 0.8333, 1.0, 0.1296], ["N", 0.6667, 0.1667, 0.1296], ["N", 0.8333, 0.5, 0.1296], ["N", 0.0, 0.8333, 0.1296], ["N", 1.0, 0.3333, 0.1296], ["Ga", 0.1667, 0.6667, 0.1731], ["Ga", 0.3333, 1.0, 0.1731], ["Ga", 0.1667, 0.1667, 0.1731], ["Ga", 0.3333, 0.5, 0.1731], ["Ga", 0.5, 0.8333, 0.1731], ["Ga", 0.5, 0.3333, 0.1731], ["Ga", 0.6667, 0.6667, 0.1731], ["Ga", 0.8333, 1.0, 0.1731], ["Ga", 0.6667, 0.1667, 0.1731], ["Ga", 0.8333, 0.5, 0.1731], ["Ga", 0.0, 0.8333, 0.1731], ["Ga", 1.0, 0.3333, 0.1731], ["N", 0.0, 0.5, 0.1874], ["N", 0.1667, 0.8333, 0.1874], ["N", 0.0, 0.0, 0.1874], ["N", 0.1667, 0.3333, 0.1874], ["N", 0.3333, 0.6667, 0.1874], ["N", 0.3333, 0.1667, 0.1874], ["N", 0.5, 0.5, 0.1874], ["N", 0.6667, 0.8333, 0.1874], ["N", 0.5, 0.0, 0.1874], ["N", 0.6667, 0.3333, 0.1874], ["N", 0.8333, 0.6667, 0.1874], ["N", 0.8333, 0.1667, 0.1874], ["Ga", 0.0, 0.5, 0.2308], ["Ga", 0.1667, 0.8333, 0.2308], ["Ga", 0.0, 0.0, 0.2308], ["Ga", 0.1667, 0.3333, 0.2308], ["Ga", 0.3333, 0.6667, 0.2308], ["Ga", 0.3333, 0.1667, 0.2308], ["Ga", 0.5, 0.5, 0.2308], ["Ga", 0.6667, 0.8333, 0.2308], ["Ga", 0.5, 0.0, 0.2308], ["Ga", 0.6667, 0.3333, 0.2308], ["Ga", 0.8333, 0.6667, 0.2308], ["Ga", 0.8333, 0.1667, 0.2308], ["N", 0.1667, 0.6667, 0.2451], ["N", 0.3333, 1.0, 0.2451], ["N", 0.1667, 0.1667, 0.2451], ["N", 0.3333, 0.5, 0.2451], ["N", 0.5, 0.8333, 0.2451], ["N", 0.5, 0.3333, 0.2451], ["N", 0.6667, 0.6667, 0.2451], ["N", 0.8333, 1.0, 0.2451], ["N", 0.6667, 0.1667, 0.2451], ["N", 0.8333, 0.5, 0.2451], ["N", 0.0, 0.8333, 0.2451], ["N", 1.0, 0.3333, 0.2451], ["H", 0.3333, 1.0, 0.2677], ["H", 0.1667, 0.1667, 0.2677], ["H", 0.3333, 0.5, 0.2677], ["H", 0.5, 0.8333, 0.2677], ["H", 0.6667, 0.6667, 0.2677], ["H", 0.6667, 0.1667, 0.2677], ["H", 0.8333, 0.5, 0.2677], ["H", 0.0, 0.8333, 0.2677], ["H", 1.0, 0.3333, 0.2677], ["O", 0.3304, 0.7064, 0.6595], ["Tm", 0.6711, 0.1643, 0.8784], ["Tm", 0.7708, 0.8361, 0.7576], ["O", 0.1537, 0.9104, 0.8445], ["Tm", 0.8592, 0.0164, 0.926], ["O", 0.1444, 0.4956, 0.7266], ["O", 0.0392, 0.1786, 0.9004], ["Tm", 0.3734, 0.5878, 0.8822], ["O", 0.5305, 0.4856, 0.6624], ["O", 0.6892, 0.0424, 0.9114], ["Tm", 0.195, 0.7902, 0.8773], ["O", 0.8245, 0.2002, 0.7785], ["O", 0.1804, 0.8213, 0.9589], ["O", 0.5089, 0.1619, 0.7154], ["Tm", 0.347, 0.5, 0.7453], ["O", 0.3534, 0.8119, 0.8375], ["O", 0.083, 0.5747, 0.8547], ["O", 0.8112, 0.3312, 0.7229], ["O", 0.4881, 0.9906, 0.959], ["Ga", 0.6099, 0.577, 0.8068], ["Tm", 0.1651, 0.1249, 0.7564], ["O", 0.3348, 0.1632, 0.6656], ["O", 0.2006, 0.9661, 0.9053], ["O", 0.6939, 0.8704, 0.9581], ["Tm", 0.9863, 0.8304, 0.8119], ["O", 0.987, 0.4962, 0.7793], ["Tm", 0.0358, 0.3471, 0.8739], ["O", 0.1603, 0.3834, 0.9627], ["O", 0.6377, 0.3187, 0.9598], ["Tm", 0.8504, 0.494, 0.6883], ["O", 0.6511, 0.3395, 0.779], ["Tm", 0.6304, 0.1658, 0.7544], ["O", 0.9656, 0.9802, 0.7783], ["O", 0.5025, 0.1458, 0.8415], ["Tm", 0.6398, 0.6521, 0.6935], ["O", 0.9678, 0.486, 0.9599], ["Tm", 0.2941, 0.336, 0.8144], ["O", 0.5164, 0.195, 0.9016], ["O", 0.3354, 0.8234, 0.7224], ["Tm", 0.1688, 0.6027, 0.9385], ["O", 0.4076, 0.5812, 0.6987], ["O", 0.541, 0.413, 0.8305], ["O", 0.0028, 0.0047, 0.958], ["Tm", 0.3291, 0.9847, 0.6943], ["O", 0.0121, 0.6597, 0.9061], ["Ga", 0.8474, 0.9999, 0.6871], ["O", 0.3118, 0.6535, 0.7732], ["Tm", 0.153, 0.683, 0.7493], ["O", 0.7727, 0.6667, 0.7815], ["Tm", 0.8778, 0.528, 0.866], ["Tm", 0.3816, 0.0747, 0.9355], ["Tm", 0.2239, 0.3048, 0.9289], ["O", 0.932, 0.9572, 0.8402], ["O", 0.7259, 0.0569, 0.8454], ["O", 0.8297, 0.8499, 0.7115], ["Tm", 0.0973, 0.0387, 0.8725], ["O", 0.6719, 0.3263, 0.6651], ["O", 0.4548, 0.4901, 0.7834], ["Ga", 0.9005, 0.3479, 0.8059], ["O", 0.6663, 0.8905, 0.7919], ["O", 0.3666, 0.678, 0.9603], ["Tm", 0.8027, 0.5174, 0.7562], ["O", 0.4103, 0.4401, 0.9045], ["O", 0.1634, 0.001, 0.7168], ["O", 0.3154, 0.1993, 0.9583], ["O", 0.7028, 0.5165, 0.8912], ["O", 0.568, 0.7285, 0.7362], ["Tm", 0.7425, 0.722, 0.874], ["Tm", 0.3294, 0.9914, 0.8134], ["O", 0.161, 0.3109, 0.7707], ["Tm", 0.4811, 0.3353, 0.8768], ["O", 0.1611, 0.8465, 0.6646], ["O", 0.6421, 0.0031, 0.7235], ["O", 0.9701, 0.6544, 0.7235], ["Tm", 0.4929, 0.3294, 0.6955], ["O", 0.3273, 0.7515, 0.9045], ["Tm", 0.7939, 0.4649, 0.9331], ["O", 0.8315, 0.1353, 0.6641], ["Ga", 0.6034, 0.2947, 0.8178], ["O", 0.008, 0.4966, 0.6624], ["Tm", 0.9856, 0.3023, 0.744], ["O", 0.6713, 0.8396, 0.6659], ["O", 0.1503, 0.7939, 0.7892], ["Tm", 0.6799, 0.1577, 0.6887], ["O", 0.9027, 0.88, 0.9014], ["Tm", 0.5674, 0.854, 0.8391], ["O", 0.7822, 0.3552, 0.8335], ["O", 0.2675, 0.2355, 0.858], ["Tm", 0.2065, 0.6196, 0.8159], ["Tm", 0.9981, 0.8255, 0.6933], ["O", 0.5006, 0.9935, 0.6656], ["O", 0.8531, 0.6718, 0.8406], ["Tm", 0.2006, 0.5173, 0.6813], ["Tm", 0.5234, 0.8507, 0.931], ["O", 0.4781, 0.0107, 0.7805], ["O", 0.8564, 0.3494, 0.8931], ["O", 0.2792, 0.1418, 0.7942], ["O", 0.9818, 0.1422, 0.7156], ["Tm", 0.4922, 0.8442, 0.7619], ["O", 0.6754, 0.5026, 0.7177], ["O", 0.1718, 0.3354, 0.6608], ["O", 0.0086, 0.2904, 0.8264], ["O", 0.8345, 0.6543, 0.9575], ["Tm", 0.1609, 0.1768, 0.6876], ["Tm", 0.0139, 0.8256, 0.935], ["O", 0.8321, 0.6618, 0.6656], ["O", 0.9913, 0.9927, 0.664], ["O", 0.5783, 0.7739, 0.8867], ["O", 0.2876, 0.5061, 0.8394], ["Tm", 0.4858, 0.808, 0.6931], ["Tm", 0.8698, 0.0689, 0.8122], ["O", 0.1823, 0.4665, 0.906], ["O", 0.3114, 0.2987, 0.7216], ["O", 0.6053, 0.6855, 0.836]]}, "definitions": "The barrier for holes is the channel's valence edge less the insulator's, and that for electrons is the insulator's conduction edge less the channel's. By our own rule, the glass's valence edge passes over one filled level for every 20 anions, which in oxides usually puts it 0.2 to 0.7 eV under the highest, and with nitrogen can put it further. Its conduction edge passes over up to as many empty levels that are spread over fewer than ten atoms.", "run_times": ["r²SCAN and HSE06 on the channel's crystal in our DFT code (4 atoms): 11 s on 16 vCPUs (Intel Xeon).", "melt, quench and vibrations of the glass with PET-MAD, 6 runs (100 atoms): 1,895 to 3,968 s each on 4 vCPUs (AMD EPYC).", "r²SCAN relaxation of the glass in our DFT code, 6 runs (100 atoms): 242 to 997 s each on 16 vCPUs (AMD EPYC, Intel Xeon).", "levels of the glass in our DFT code, once with HSE06 and twice with dielectric-dependent PBE0, 6 runs (100 atoms): 244 to 625 s each on 16 vCPUs (AMD EPYC, Intel Xeon).", "melt and quench of the insulator on the channel with PET-MAD, 10 runs (282 atoms): 1,004 to 2,566 s each on 16 vCPUs (AMD EPYC, Intel Xeon).", "r²SCAN relaxation of the stack in our DFT code, 10 runs (372 atoms): 448 to 1,087 s each on 16 vCPUs (AMD EPYC, Intel Xeon)."]}